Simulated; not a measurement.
{"formula": "La2YAl2", "space_group": "P4/mbm", "property": "electric field gradients and quadrupole couplings", "method": {"name": "r²SCAN", "program": "dft", "known_error": "In our tests on 74 crystals, 83 quadrupole couplings of various elements lay typically 10% from the measured ones, and within 25% four times in five, though small ones can be far off."}, "notes": ["The gradients are for atoms at rest. Vzz is the tensor's principal value of largest size. A coupling is the size of eQVzz/h, for the isotope's tabulated quadrupole moment Q (Stone, IAEA, INDC(NDS)-0833, 2021)."], "caution": "Some of these results are doubtful; see the notes after them.", "structure": {"cell": {"a": 8.015, "c": 4.734}, "sites": [["La", "4g", 0.1734, 0.6734, 0], ["Y", "2b", 0, 0, 0.5], ["Al", "4h", 0.3821, 0.8821, 0.5]], "relaxed_in": "r²SCAN", "starting_structure": "a calculated one from the Alexandria database"}, "values": {"sites": {"La": {"Vzz_1e21_V_per_m2": 11.5, "asymmetry": 0.08, "isotope": "139La", "quadrupole_coupling_size_MHz": 57.1, "highest_NQR_line_MHz": 12.2}, "Y": {"Vzz_1e21_V_per_m2": 7.11, "asymmetry": 0.0}, "Al": {"Vzz_1e21_V_per_m2": -0.41, "asymmetry": 0.6, "Vzz_axis": "at right angles to c", "isotope": "27Al", "quadrupole_coupling_size_MHz": 1.45, "highest_NQR_line_MHz": 0.411}}}, "ground_state": {"method": "r²SCAN", "program": "dft", "energy_above_hull_meV_per_atom": 61, "magnetic_order": "none"}, "notes_on_the_results": {"notes": ["By Löwdin's projections, Al's p orbital along the axis of Vzz holds 0.88 electrons, and the two across it 0.80 each on average. These counts move charge from anions to cations, so they compare only between sites with like neighbours, and to about 0.03 electron. In our tests an imbalance of under 0.2 electron followed the gradient poorly.", "At La and Y, a coarser mesh of k-points may change the gradient by up to a quarter, or by 0.04 × 10²¹ V/m² where it is small.", "The remaining notes are on the crystal's structure and ground state.", "Another structure of this formula, one from Alexandria in space group Immm, lies 18 meV per atom below the crystal."]}, "run_times": {"this_property": ["r²SCAN single point with electric field gradients (10 atoms, 1,200 k-points): 12 s on 16 vCPUs (Intel Xeon).", "r²SCAN single point with electric field gradients (10 atoms, 576 k-points): 32 s on 4 vCPUs (Intel Xeon).", "r²SCAN single point (10 atoms, 300 k-points): 16 s on 4 vCPUs (Intel Xeon).", "Together these used 6.4 vCPU-minutes."]}}